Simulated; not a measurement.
{"formula": "BaMnO2I", "space_group": "Cmcm", "property": "effective masses", "method": {"name": "r²SCAN+U+rVV10 without spin–orbit coupling or phonons, as the bare bands' conductivity masses, averaged over each edge's carriers at 300 K", "program": "The DFT code and BoltzTraP2 26.3.1", "known_error": "We have no test on magnets, whose masses depend strongly on the functional and the U."}, "notes": ["A carrier's mass is the harmonic mean over directions.", "The distance to the next band is the least at one k-point, among the states within 0.1 eV of the edge.", "Spin–orbit coupling on its heavy atoms can change the masses markedly.", "The moments are held in their order, which a real crystal may have lost at 300 K. Another order, even of nearly the same energy, can halve or double a heavy mass.", "Values are capped at 50 mₑ. A heavier mass is only rough, and the interpolation's noise can make it far too light.", "These masses can depend strongly on the U, and with the same U two codes differed by a quarter in one of our tests. Real carriers in such a crystal may hop as small polarons, which are left out.", "Coordinates of k are in the reciprocal axes of the conventional cell.", "The remaining notes are on the crystal's structure and ground state.", "In our tests on oxides, the gap in r²SCAN with a U missed measured ones by 0.5 eV on average, and was about as often too wide as too narrow.", "With spin–orbit coupling a gap in r²SCAN+U+rVV10 is usually too narrow, so it needn't be nearer the real one than the gap without.", "r²SCAN+U+rVV10 can choose the wrong magnetic order, or give one to a crystal that really has none."], "caution": "Some of these results are doubtful; see the notes after them.", "values": {"electron_mass_mₑ": 2.6, "electron_masses_by_direction_mₑ": {"along c": 1.0, "along a": 7.8, "along b": "over 50"}, "electron_density_of_states_mass_mₑ": 6.4, "effective_density_of_conduction_states_at_300_K_per_cm3": 4.1e+20, "conduction_bottom_at": "near k = (0.37, 0, 0.5)", "distance_to_the_next_conduction_band_of_its_spin_eV": 0.48, "hole_mass_mₑ": 1.2, "hole_masses_by_direction_mₑ": {"along a": 0.8, "along c": 0.97, "along b": 5.1}, "hole_density_of_states_mass_mₑ": 3.6, "effective_density_of_valence_states_at_300_K_per_cm3": 1.7e+20, "valence_top_at": "Γ", "distance_to_the_next_valence_band_of_its_spin_eV": 0.01}, "structure": {"cell": {"a": 6.122, "b": 13.893, "c": 5.559}, "sites": [["Ba", "4c", 0, 0.107, 0.25], ["Mn", "4c", 0, 0.4949, 0.25], ["O", "8e", 0.2895, 0, 0], ["I", "4c", 0, 0.7361, 0.25]], "relaxed_in": "r²SCAN+U+rVV10 (U = 1.7 eV on Mn)", "starting_structure": "a calculated one from the Alexandria database"}, "ground_state": {"method": "r²SCAN+U+rVV10", "program": "dft", "energy_above_hull_meV_per_atom": 1, "magnetic_order": "antiferromagnetic"}, "notes_on_the_results": {"notes": ["Electrons, whose edge lies at a point near k = (0.37, 0, 0.5): 1.00 mₑ along c, 7.79 along a and 81 along b, with a harmonic mean of 2.63. Their density-of-states mass, with all bands and valleys, is 6.45 mₑ. At the edge's own wavevector, the next band of its spin lies 0.69 eV higher. Among the states within 0.1 eV of the edge, that vertical distance falls to about 0.48 eV.", "HSE06 puts the conduction bottom at zone-boundary point k = (0.5, 0.5, 0.5), so the electrons' masses may differ from these."]}, "run_times": {"this_property": ["r²SCAN+U+rVV10 single point with band energies, 7 runs (10 atoms, 160 k-points, spin-polarised): from 7 s (bands at 1 k-point) to 36 s (bands at 320 k-points) on 16 vCPUs, summing to 2.9 min.", "BoltzTraP2, band interpolation and Boltzmann transport (10 atoms, 8 bands, 812 irreducible k-points): 23 s on 4 vCPUs (Intel Xeon).", "Together these used 47 vCPU-minutes."]}}